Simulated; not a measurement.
{"formula": "SrMoO4", "space_group": "I4_1/a", "property": "surface energy and band edges", "of": {"face": "(1 0 1)", "termination": "O, with O at 1.29 Å, Mo at 1.57 Å and O at 2.33 Å beneath it as cut"}, "method": {"name": "r²SCAN on a slab, with HSE06 for the band edges that are marked so", "program": "dft", "known_error": "In our tests on ten faces, ionisation energies were on average 0.4 eV off in HSE06 and 0.8 in r²SCAN, and up to 1.1 and 1.7 too low (MgO), and seven faces' affinities 0.3 and 0.4 eV off on average, and up to 0.9 and 1.2; the surface energy is untested."}, "notes": ["The band edges are the crystal's own, and leave out the face's states in the gap.", "The cut isn't flat, but goes round some atoms.", "The cut breaks 16.9 Sr–O (2.58 to 2.61 Å) bonds per nm², for the two new faces together.", "The slab is bare and stoichiometric. A learned potential (PET-OMat) chose its cut and starting positions, from which r²SCAN relaxed it, with its middle held. A reconstruction may have been missed.", "The remaining notes are on the crystal's structure and ground state.", "In a wide-gap oxide of Ti, V, Nb, Ta, Mo or W, the gap in r²SCAN is typically 0 to 15% below the measured edge of absorption, by our tests."], "caution": "The crystal's structure or ground state is in some doubt; see the notes after the results.", "structure": {"origin_choice": 2, "cell": {"a": 5.411, "c": 11.987}, "sites": [["Sr", "4a", 0, 0.25, 0.125], ["Mo", "4b", 0, 0.25, 0.625], ["O", "16f", 0.138, 0.0137, 0.7065]], "relaxed_in": "r²SCAN", "starting_structure": "a measured one from the Crystallography Open Database", "slab": {"atoms": 60, "thickness_A": 24.7, "surface_cell": {"a": 5.41, "b": 7.11, "gamma": 112.4}}}, "values": {"surface_energy_J_per_m2": 0.77, "ionisation_energy_eV": 9.18, "electron_affinity_eV": 5.02, "ionisation_energy_hse06_eV": 9.97, "electron_affinity_hse06_eV": 4.72, "gap_at_face_eV": 3.48, "filled_surface_states_above_valence_top_eV": 0.68, "tensile_surface_stress_averaged_over_directions_N_per_m": 0.6, "outer_atoms_move_out_from_slab_middle_A": {"O": -0.12}}, "ground_state": {"method": "r²SCAN", "program": "dft", "energy_above_hull_meV_per_atom": 0, "magnetic_order": "none"}, "notes_on_the_results": {"notes": ["Another cut of this face gives 0.65 J/m².", "The remaining notes are on the crystal's structure and ground state.", "Learned potentials relaxed some other structures of this formula and put them higher, and DFT didn't calculate them, so one may still be lower."]}, "run_times": {"this_property": ["The learned potential PET-OMat, first guess at the structure, which DFT may not use (12 atoms): 10 s on 4 vCPUs (Intel Xeon).", "The learned potential PET-OMat, screening and relaxations of candidate slabs, 3 runs (at most 128 atoms): from 94 s (1 face) to 11 min (13 faces) on 16 vCPUs (AMD EPYC), summing to 15 min.", "r²SCAN relaxation in a fixed cell, 8 runs (9 k-points, cell with vacuum): from 15 s (24 atoms, 5 steps) to 2.2 min (48 atoms, 4 steps) on 16 vCPUs, summing to 7.8 min.", "r²SCAN single point, 7 runs: from 4 s (12 atoms, 60 k-points) to 17 s (36 atoms, 6 k-points, cell with vacuum) on 4 vCPUs (AMD EPYC), summing to 69 s.", "r²SCAN single point, 8 runs (cell with vacuum): from 10 s (36 atoms, 16 k-points) to 50 s (72 atoms, 9 k-points) on 16 vCPUs, summing to 3.2 min.", "r²SCAN single point with band energies, 4 runs (cell with vacuum): from 24 s (36 atoms, 16 k-points, bands at 38 k-points) to 2.3 min (60 atoms, 12 k-points, bands at 29 k-points) on 16 vCPUs, summing to 5.0 min.", "r²SCAN single point with band energies, 2 runs (12 atoms, bands at 1 k-point): 2 s (32 k-points) and 3 s (4×4×4 k-mesh) on 4 vCPUs (AMD EPYC).", "HSE06 single point with band energies (12 atoms, 32 k-points, bands at 1 k-point): 29 s on 16 vCPUs (AMD EPYC).", "HSE06 single point, 4 runs (cell with vacuum): from 79 s (24 atoms, 9 k-points) to 15 min (36 atoms, 6 k-points) on 16 vCPUs, summing to 25 min.", "Together these used 15 vCPU-hours.", "These runs were for 4 cuts of its faces together."]}}